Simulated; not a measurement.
{"formula": "SrSO4", "space_group": "Pnma", "property": "the electronic permittivity and Born charges in a chosen functional, on the same structure", "method": {"name": "the electrons' response, starting from the crystal as relaxed in r²SCAN", "program": "our DFT code", "settings": {"functional": "r2scan"}, "run_in": "r²SCAN", "as_run": ["Our DFT code calculated the response to a field by perturbation theory in r²SCAN, on the structure from r²SCAN."], "by_quantity": ["birefringence: r²SCAN, on the structure from r²SCAN, of the electrons alone, at long wavelengths; in size", "electronic permittivity: r²SCAN, on the structure from r²SCAN", "refractive index: r²SCAN, on the structure from r²SCAN, of the electrons alone, at long wavelengths"], "in_general": "Perturbation theory in the chosen functional, with no U, gives the electrons' response to a uniform field, with local fields and exchange and correlation. The structure and magnetic order stay the ground state's, so a difference between functionals is the electrons' alone. Against about 20 crystals' measurements, the mean permittivity in PBEsol was typically 10% high, in r²SCAN 4% high and in HSE06 2% off, more at narrow gaps. Our DFT code, or in a repeat VASP, gives the permittivity and the Born charges, and our own scripts impose the crystal's symmetry and the charges' sum rule, and take square roots for the indices."}, "notes": ["Our DFT code calculated the response to a field by perturbation theory in r²SCAN, on the structure from r²SCAN."], "structure": {"cell": {"a": 8.361, "b": 5.353, "c": 6.884}, "sites": [["Sr", "4c", 0.1838, 0.25, 0.1572], ["S", "4c", 0.0629, 0.25, 0.6842], ["O", "4c", 0.1952, 0.25, 0.5421], ["O", "4c", 0.4057, 0.25, 0.9095], ["O", "8d", 0.0781, 0.0249, 0.8104]], "relaxed_in": "r²SCAN", "starting_structure": "a measured one from the Crystallography Open Database"}, "values": {"electronic_permittivity_in_r²SCAN": 2.68, "refractive_index_in_r²SCAN": 1.637, "birefringence_in_r²SCAN": 0.011}, "notes_on_the_results": {"notes": ["Electronic permittivity ε∞, with the ions held: 2.70 along a, 2.67 along b and 2.67 along c, with a mean of 2.68. Well below the gap and above the vibrations, the mean gives a refractive index of 1.637, and the birefringence is 0.011.", "Born charges in e, as means over directions: Sr +2.62 (principal values +2.43, +2.54 and +2.91), S +3.48, O1 −1.49 (principal values −2.19, −1.17 and −1.11), O2 −1.49 (principal values −2.44, −1.04 and −0.99), O3 −1.56 (principal values −2.26, −1.25 and −1.17)."]}, "run_times": {"this_calculation": ["Our DFT code, r²SCAN single point (24 atoms, 36 k-points): 7 s on 4 vCPUs (Intel Xeon).", "Our DFT code, r²SCAN DFPT permittivity and Born charges with their ground state (24 atoms, 36 k-points): 87 s on 16 vCPUs (AMD EPYC).", "Together these used 24 vCPU-minutes."]}}